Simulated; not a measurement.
{"formula": "LaSc2Mg", "space_group": "P4mm", "property": "electric field gradients and quadrupole couplings", "method": {"name": "r²SCAN", "program": "dft", "known_error": "In our tests on 74 crystals, none a known magnet or with a U, 83 quadrupole couplings lay typically 10% from the measured ones, but small ones can be far off, and in four salts with nearly degenerate d orbitals Fe's Mössbauer splittings were mostly 1.6 to 3 times too large."}, "notes": ["The gradients are for atoms at rest. Vzz is the tensor's principal value of largest size. A coupling is the size of eQVzz/h, for the isotope's tabulated quadrupole moment Q (Stone, IAEA, INDC(NDS)-0833, 2021). A site's number counts its element's sites in the structure's order.", "The gradients are those of the magnetic state, whose order, uneven filling of the orbitals or slight distortion can give a site a gradient or an asymmetry that the structure's symmetry forbids. Where it makes a site's atoms differ, the largest is given. An NQR line leaves out the hyperfine field of that order, which would split it.", "The remaining notes are on the crystal's structure and ground state.", "r²SCAN can give a metal moments that are too large, or that the real one lacks, and can choose the wrong order."], "caution": "Some of these results are doubtful; see the notes after them.", "structure": {"cell": {"a": 3.439, "c": 9.383}, "sites": [["La", "1a", 0, 0, 0], ["Sc", "1a", 0, 0, 0.4919], ["Sc", "1b", 0.5, 0.5, 0.717], ["Mg", "1b", 0.5, 0.5, 0.2702]], "relaxed_in": "r²SCAN", "starting_structure": "a calculated one from the Alexandria database"}, "values": {"sites": {"La": {"Vzz_1e21_V_per_m2": -15.3, "asymmetry": 0.0, "isotope": "139La", "quadrupole_coupling_size_MHz": 76.4, "highest_NQR_line_MHz": 16.4}, "Sc1": {"Vzz_1e21_V_per_m2": 0.72, "asymmetry": 0.0, "Vzz_axis": "along c", "isotope": "45Sc", "quadrupole_coupling_size_MHz": 3.81, "highest_NQR_line_MHz": 0.817}, "Sc2": {"Vzz_1e21_V_per_m2": 0.55, "asymmetry": 0.0, "Vzz_axis": "along c", "isotope": "45Sc", "quadrupole_coupling_size_MHz": 2.95, "highest_NQR_line_MHz": 0.631}, "Mg": {"Vzz_1e21_V_per_m2": -0.41, "asymmetry": 0.0, "isotope": "25Mg", "quadrupole_coupling_size_MHz": 1.96, "highest_NQR_line_MHz": 0.588}}}, "ground_state": {"method": "r²SCAN", "program": "dft", "energy_above_hull_meV_per_atom": 72, "magnetic_order": "ferromagnetic", "kind_of_order_is_decided_in_this_method": false}, "notes_on_the_results": {"notes": ["At La and Mg, a coarser mesh of k-points may change the gradient by up to a quarter, or by 0.04 × 10²¹ V/m² where it is small.", "The remaining notes are on the crystal's structure and ground state.", "The magnetic order is undecided, since the lowest states are too close to rank with confidence."]}, "run_times": {"this_property": ["r²SCAN single point with electric field gradients, 2 runs (4 atoms, spin-polarised): 40 s (3,468 k-points) and 65 s (9,216 k-points) on 16 vCPUs (AMD EPYC)."]}}